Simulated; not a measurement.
{"formula": "Mn3B7O13Cl", "space_group": "F-43c", "property": "relaxed structure and formation energy", "method": {"name": "r²SCAN+U (U = 1.7 eV on Mn)", "program": "dft", "known_error": "On oxides and halides with a U in our tests, it missed measured formation enthalpies by 0.03 eV per atom and volumes by 1% on average. Its competing phases and elements may have used one too. Put on one zero, their energies agreed within 0.13 meV per atom in nine of ten, but about one magnetic run in fifty ended in another state."}, "notes": ["A learned potential took the relaxation's first steps, and DFT finished it. No distortion of lower symmetry was looked for, except any that an order of spins or orbitals brings, so the crystal may be unstable against one.", "The hull is built from a list of measured and predicted phases of these elements, in the same method. Most of those were relaxed by a learned potential and then loosely by DFT, which in a few left the potential's cell as it was.", "The energies of the metals with a U, and of O₂, F₂ and Cl₂, each have a shift that is fitted to measured formation enthalpies.", "A label such as B1 counts that element's sites, in the structure's order.", "In our tests on oxides of divalent Mn or Ni, the gap in r²SCAN with a U was mostly too narrow, by up to 1.8 eV.", "r²SCAN+U can choose the wrong magnetic order, or give one to a crystal that really has none."], "caution": "Some of these results are doubtful; see the notes after them.", "structure": {"cell": {"a": 12.251}, "sites": [["Mn", "24c", 0, 0.25, 0.25], ["B", "24d", 0.25, 0, 0], ["B", "32e", 0.0797, 0.0797, 0.0797], ["O", "8a", 0, 0, 0], ["O", "96h", 0.0218, 0.0945, 0.18], ["Cl", "8b", 0.25, 0.25, 0.25]], "relaxed_in": "r²SCAN+U (U = 1.7 eV on Mn)", "before_relaxation": {"source": "a calculated one from the Materials Cloud three-dimensional crystals database, as copied in the data set Massive Atomic Diversity", "space_group": "F-43c", "cell": {"a": 12.199}, "sites": [["Mn", "24c", 0, 0.25, 0.25], ["B", "24d", 0.25, 0, 0], ["B", "32e", 0.0797, 0.0797, 0.0797], ["O", "8a", 0, 0, 0], ["O", "96h", 0.021, 0.0955, 0.1801], ["Cl", "8b", 0.25, 0.25, 0.25]]}}, "values": {"formation_energy_eV_per_atom": -2.537, "energy_above_hull_meV_per_atom": 14, "band_gap_eV": 4.34, "gap_is_direct": false, "least_direct_gap_eV": 4.4, "density_g_per_cm3": 3.5, "volume_Å3_per_atom": 9.58, "magnetic_order": "antiferromagnetic", "kind_of_order_is_decided_in_this_method": true, "net_moment_μB_per_formula_unit": 0.0, "dimensions_of_bonding": 3, "is_polar": false, "nearest_neighbours_Å": {"B–O": 1.43, "Mn–O": 2.11, "Mn–Cl": 3.06}, "neighbours": {"Mn": "4 O at 2.11 Å and 2 Cl at 3.06 Å [MnO₄Cl₂ octahedron, uneven bonds, angles 83 to 97°; 4 more O at 3.14 Å]", "B1": "4 O at 1.46 Å", "B2": "4 O (3 at 1.43 and 1 at 1.69 Å)", "O1": "4 B at 1.69 Å", "O2": "2 B at 1.43 and 1.46 Å (120° apart) and 1 Mn at 2.11 Å", "Cl": "6 Mn at 3.06 Å"}, "shortest_distances_of_other_pairs_Å": {"Mn–B": 3.06}, "lowest_mixture_of_other_formulas": [{"formula": "MnB4O7", "space_group": "Pbca", "share_of_atoms": 0.65, "formation_energy_eV_per_atom": -2.604, "structure_is_from": "the Materials Project"}, {"formula": "Mn4B6O13", "space_group": "I-43m", "share_of_atoms": 0.287, "formation_energy_eV_per_atom": -2.493, "structure_is_by_analogy": true}, {"formula": "MnCl2", "space_group": "R-3m", "share_of_atoms": 0.062, "formation_energy_eV_per_atom": -1.637, "structure_is_from": "the Materials Project"}], "energy_above_that_mixture_meV_per_atom": -25}, "measured": ["Measured on Mn3B7O13Cl (chambersite, Pca21): density 3.48 g/cm³ (single crystal, calculated from lattice constants, X-ray).", "Measured on Mn3B7O13Cl (chambersite, orthorhombic, Pca21): density 3.49 g/cm³.", "Measured on Mn3B7ClO13 (Pca21): volume 9.65 Å³/atom (diffraction)."], "notes_on_the_results": {"notes": ["Through its 4 O and 2 Cl, Mn shares corners with 10 Mn (Mn–Cl–Mn 90 to 180°) and 8 B. Through its 4 O, B1 shares corners with 4 Mn and 4 B (B–O–B 120°). Through its 4 O, B2 shares corners with 3 Mn and 6 B (B–O–B 109 to 120°).", "The formation energy is relative to Mn's fitted energy, α-rhombohedral B, O₂'s fitted energy and Cl₂'s fitted energy.", "The crystal lies 14 meV per atom above another structure of this formula, one from the Materials Project in space group Pca2_1. That structure has a formation energy of −2.551 eV per atom and 9.7 Å³ per atom, and is listed with 96 atoms in its primitive cell. On its own mesh of k-points, that structure's gap is 4.4 eV in r²SCAN+U (a full calculation may find another magnetic order, and a gap that differs by about 1 eV). The Materials Project or the COD lists a sample in that space group.", "In rougher runs, whose k-points may differ, another magnetic order lies only 1.6 meV per Mn above the one that is given, and has a gap in r²SCAN+U that is about 0.4 eV narrower.", "Occupations of the d shells' natural orbitals, out of 1 for each spin, with U = 1.7 eV on Mn: Mn, majority 1.00 × 3, 0.99, 0.98 and minority 0.10, 0.05, 0.02 × 3.", "The band gap is indirect, from X to Γ. The least direct gap lies at Γ."]}, "run_times": {"relaxation_and_ground_state": ["The learned potential PET-OMat, first guess at the structure, which DFT may not use (48 atoms): 9 s on 4 vCPUs (AMD EPYC).", "r²SCAN+U single point, 3 runs (48 atoms, spin-polarised): from 33 s (3×3×3 k-mesh) to 47 s (32 k-points, light settings) on 4 vCPUs, summing to 1.9 min.", "r²SCAN+U single point, 7 runs (spin-polarised, light settings): from 13 s (48 atoms, 3×3×3 k-mesh) to 36 s (96 atoms, 16 k-points) on 16 vCPUs (AMD EPYC), summing to 2.5 min.", "r²SCAN+U single point (96 atoms, 16 k-points, spin-polarised, light settings): 4 s on one H100 GPU.", "r²SCAN+U relaxation (48 atoms, 3×3×3 k-mesh, spin-polarised, 7 steps): 76 s on 4 vCPUs (Intel Xeon Platinum 8488C).", "r²SCAN+U relaxation (48 atoms, 5×5×5 k-mesh, spin-polarised, 2 steps): 4 s on one H100 GPU.", "r²SCAN+U relaxation, 2 runs (48 atoms, 5×5×5 k-mesh, spin-polarised, 4 steps): 64 s to 1.9 min each on 16 vCPUs (AMD EPYC).", "r²SCAN+U single point with band energies, 2 runs (48 atoms, 5×5×5 k-mesh, spin-polarised): 2.0 min (bands at 25 k-points) and 2.6 min (bands at 43 k-points) on 16 vCPUs.", "Together these used 2.9 vCPU-hours and 8 s of an H100."]}}